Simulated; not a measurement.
{"formula": "BaSnO3", "space_group": "Pm-3m", "property": "relaxed structure and ground state", "method": {"name": "AM05", "program": "VASP 6.6.1", "in_general": "The crystal is relaxed with density functional theory in VASP, a plane-wave PAW code, using AM05, a GGA functional, with spin. DFT starts from a learned potential's guess (PET-MAD or PET-OMat) where that lies near the starting structure, and from the starting structure too where the guess goes far. A few collinear magnetic orders are tried wherever a moment survives, and the relaxation keeps the starting symmetry unless such an order lowers it. All this is at 0 K, for perfectly ordered crystals, without zero-point energy, spin–orbit coupling, a Hubbard U or long-range dispersion forces. VASP gives the energies, forces and stresses, and our own optimiser moves the atoms and the cell, with the stress corrected for the finite cutoff."}, "values": {"volume_Å3_per_atom": 14.06, "density_g_per_cm3": 7.18, "band_gap_eV": 0.83, "least_direct_gap_eV": 1.32, "magnetic_order": "none"}, "structure": {"cell": {"a": 4.127}, "sites": [["Ba", "1a", 0, 0, 0], ["Sn", "1b", 0.5, 0.5, 0.5], ["O", "3c", 0, 0.5, 0.5]], "relaxed_in": "AM05", "starting_structure": "a measured one from the Crystallography Open Database", "before_relaxation": {"space_group": "Pm-3m", "cell": {"a": 4.108}, "sites": [["Ba", "1a", 0, 0, 0], ["Sn", "1b", 0.5, 0.5, 0.5], ["O", "3c", 0, 0.5, 0.5]]}}, "measured": ["Measured at an unlisted temperature: a = 4.108 Å (Megaw, Proceedings of the Physical Society, London 58, 133, 1946; COD 1538370). Cells that old were often given in kX units, and so may be 0.2% too short. The relaxed volume is 1.4% larger."], "notes_on_the_results": {"notes": ["Relaxed BaSnO₃: space group Pm-3m, 5 atoms in the primitive cell, 14.06 Å³ per atom, 7.18 g/cm³", "Neighbours: Ba has 12 O at 2.92 Å [BaO₁₂ cuboctahedron]. Sn has 6 O at 2.06 Å [SnO₆ octahedron]. O has 2 Sn at 2.06 Å (180° apart) and 4 Ba at 2.92 Å. The shortest Ba–Sn distance is 3.57 Å.", "Elemental O couldn't be calculated in AM05, so there is no formation energy.", "Magnetism: no moments survive from a start with parallel spins.", "Band gap (AM05): 0.83 eV, indirect, from R to Γ. The least direct gap is 1.32 eV, at Γ."]}, "run_times": {"this_calculation": ["VASP, AM05 single point, 2 runs (5 atoms): 14 s (5×5×5 k-mesh, spin-polarised, light settings) and 23 s (7×7×7 k-mesh) on 16 vCPUs (AMD EPYC).", "The learned potential PET-OMat, finite-difference Hessian to precondition DFT's relaxation (5 atoms): 8 s on 4 vCPUs (AMD EPYC).", "VASP, AM05 relaxation (5 atoms, 128 k-points, 3 steps): 29 s on 16 vCPUs (AMD EPYC).", "VASP, AM05 single point with band energies (5 atoms, 7×7×7 k-mesh, bands at 83 k-points): 28 s on 16 vCPUs (AMD EPYC).", "Together these used 26 vCPU-minutes."]}}